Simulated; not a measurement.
{"material": "amorphous SiO₂/largely crystalline HfO₂ with an oxide layer of 75% Ti and 25% Pr", "family": "dipole layers between amorphous silica and largely crystalline hafnia", "design": {"dopant": "Ti", "codopant": "Pr", "share": 25}, "added_cations_1e14_per_cm2": {"Pr": 1.81, "Ti": 5.44}, "method": "Learned potentials made this structure. NEP89 quenched the two films, and PET-MAD relaxed them, and then, with every mass set to 25 u, melted the middle of the stack at 5000 K, held it at 3200 K for 4.5 ps, cooled it to 1400 K in 9 ps and then to 100 K, and relaxed it. r²SCAN in our DFT code at 500 eV (PAW, Γ point, dipole correction) then relaxed it for up to 12 steps, towards 0.12 eV/Å. Atoms tagged 0 stayed where the potentials put them, and those tagged 2 moved as one body. The undoped stacks' and crystalline oxides' values were calculated beforehand in our DFT code, with the same PAW files. A threshold shift is the vacuum step of a blank, which is the same stack with a layer of HfO₂, less this stack's. The learned potential is poor for open 4f shells, so it melted La in place of Pr, and only the DFT relaxation tells the two apart. There Pr is trivalent, with its 4f electrons held in the core, so their levels are left out of the gap.", "check_against_measurements": "This method missed its check: for six elements, differences between mean shifts were 0.32 V off, where 0.25 was allowed and predicting no change gives 0.44. That supports a large change's direction, and not its size. The other quantities are unchecked. No measured shift was compared for Pr. Measured with Ti alone, in other stacks: about +0.25 V for 1 nm of its oxide (Maeng et al., Applied Physics Letters 96, 082905, 2010).", "limits": "There is no silicon channel, gate metal or fixed charge, and the layer was put at the interface by hand. The potentials have no explicit long-range electrostatics. PET-MAD's energies favour large dipoles more than r²SCAN's do, so it probably exaggerates differences between layers. The slab's free faces can set its gap. The melt's height is fixed by an assumed volume for each oxide, which the added thickness mostly repeats.", "note": "This is one small glass. Its step scatters from glass to glass by 0.6 to 1.2 V, depending on the layer, so only the mean of many is a prediction. A state's shares are as our DFT code divides it among the atoms, and another division would give other shares.", "caution": "Some of these results are doubtful; see the notes after them.", "zero_of_the_shifts": "The blank only adds HfO₂ to HfO₂, which should shift nothing, yet its vacuum step lies 0.26 ± 0.05 V from that of the stack with no layer, for an unknown cause. So the zero of these shifts is unsure by about that much, and those from the blank were mostly more negative than the measured ones. This layer's mean shift is negative from the blank and positive from the stack with no layer, so the calculation doesn't show which way it moves a threshold.", "threshold_shift_of_all_cells_V": {"mean": -0.144, "standard_error": 0.068, "cells": 127, "mean_from_the_stack_with_no_layer": 0.122}, "r2SCAN": {"vacuum_step_hafnia_less_silica_eV": -1.628, "slab_gap_eV": 3.343, "highest_filled_state_shares": {"Si": 0.02, "O": 0.96, "Hf": 0.01, "Ti": 0.01, "Pr": 0.0}, "lowest_empty_state_shares": {"Si": 0.0, "O": 0.19, "Hf": 0.04, "Ti": 0.77, "Pr": 0.0}, "threshold_shift_V": 0.149, "largest_force_left_eV_per_angstrom": 0.108, "dopants": {"Pr": {"effective_coordination_number": 4.2, "oxygen_bond_angstrom": 2.335, "share_of_its_oxygens_on_Si": 0.43, "share_of_its_oxygens_on_Hf": 0.29}, "Ti": {"effective_coordination_number": 4.44, "oxygen_bond_angstrom": 1.874, "share_of_its_oxygens_on_Si": 0.3, "share_of_its_oxygens_on_Hf": 0.48}}, "Si_O_Si_bridges": 42, "oxygens_on_one_Si": 12, "O_O_bonds": 0}, "structure_from_the_learned_potentials": {"cell_angstrom": [10.5, 10.5, 29.0], "elements": "Si O Si O O O O O O Si O O Si O O O Si O O O Si O O O Si O O O O O Si O Si Si Si Si Si Si O O O O O Si Si O O O Si O O Si O Si Si O O Si O Si O O O O Si O O O O O Si O O Hf O O O O O O O O Hf Hf O Hf O O Hf O O O O O O O O O Hf Hf Hf Hf Hf Hf Hf O Hf O O O O O Hf Hf Hf Hf O O O Hf O O O Hf O O O Hf O O O O O Hf Hf O O O O Hf O Hf O O Ti O Ti O Ti O Ti O O Ti O O Ti Pr Pr O O O O O O O O", "tags": "00101001100001000111111100000101000011100011011011010110011001000110111021122122111211212121211222121211122111121121221122221122221212211212122111111111111111111111111", "positions_angstrom": [[4.132, 8.754, 5.866], [2.688, 8.373, 5.164], [1.0, 9.888, 12.766], [7.721, 10.191, 6.227], [10.056, 10.385, 12.173], [3.812, 10.216, 6.474], [1.936, 1.716, 5.984], [3.497, 3.374, 10.12], [7.658, 8.283, 12.296], [5.612, 3.394, 6.578], [0.353, 2.418, 8.074], [10.269, 0.332, 6.58], [8.254, 7.881, 8.401], [9.173, 3.019, 10.21], [8.756, 3.938, 7.836], [3.432, 5.638, 8.284], [9.342, 2.672, 8.667], [4.864, 9.706, 9.24], [5.203, 9.119, 11.725], [9.01, 2.235, 12.689], [4.812, 8.42, 10.293], [5.876, 4.217, 10.685], [1.726, 1.431, 16.078], [1.371, 6.538, 10.009], [0.407, 1.832, 6.536], [3.043, 1.366, 8.253], [9.001, 9.326, 8.384], [4.945, 4.82, 6.154], [0.233, 7.231, 5.485], [1.552, 8.727, 11.739], [9.237, 6.753, 5.924], [3.382, 7.866, 9.85], [8.638, 3.799, 6.209], [2.546, 6.866, 8.909], [3.883, 5.871, 6.729], [1.753, 7.31, 6.011], [1.073, 7.158, 11.512], [8.809, 0.635, 12.901], [5.306, 1.631, 9.852], [9.83, 2.774, 5.708], [2.514, 5.866, 5.834], [5.71, 3.415, 8.182], [3.044, 0.602, 10.682], [1.529, 8.153, 15.199], [7.04, 8.724, 6.008], [10.026, 4.556, 12.307], [0.79, 9.151, 14.177], [8.46, 1.379, 8.189], [5.063, 3.236, 9.664], [3.63, 2.683, 12.863], [4.424, 7.41, 6.754], [8.407, 7.158, 11.434], [5.634, 8.903, 5.204], [6.017, 5.708, 11.37], [9.916, 3.108, 11.648], [9.16, 6.843, 7.547], [8.917, 5.226, 5.496], [4.068, 0.637, 9.437], [8.124, 7.41, 9.877], [3.354, 1.25, 6.685], [6.888, 8.104, 7.529], [1.607, 6.166, 12.669], [7.098, 3.296, 5.912], [4.581, 2.198, 6.173], [8.854, 0.055, 7.339], [7.316, 0.343, 12.226], [6.231, 9.35, 14.148], [1.863, 7.658, 7.631], [7.614, 5.778, 11.725], [5.609, 6.969, 10.402], [6.566, 9.436, 12.58], [8.114, 7.74, 5.261], [9.155, 1.439, 23.782], [1.797, 1.438, 18.082], [8.001, 4.962, 20.208], [6.346, 1.436, 23.832], [9.156, 4.941, 23.78], [7.999, 8.348, 20.157], [1.416, 3.188, 22.02], [3.911, 8.437, 23.783], [0.41, 2.961, 18.454], [2.971, 3.152, 18.102], [1.636, 8.724, 18.548], [10.45, 10.186, 23.409], [1.89, 0.736, 13.141], [4.156, 3.201, 19.768], [3.906, 1.444, 23.778], [5.233, 8.307, 19.868], [7.783, 1.438, 22.309], [8.359, 1.381, 19.838], [3.947, 6.687, 21.823], [3.065, 10.237, 18.189], [9.161, 8.439, 23.782], [7.914, 3.463, 18.279], [5.465, 3.471, 17.993], [3.903, 4.941, 23.784], [6.345, 4.937, 23.833], [3.94, 3.194, 21.823], [6.756, 1.676, 18.268], [5.2, 6.688, 23.409], [7.601, 9.758, 15.77], [2.534, 4.939, 22.307], [9.35, 3.336, 19.677], [9.361, 6.574, 19.614], [4.042, 6.666, 19.717], [6.666, 3.188, 22.019], [10.452, 6.688, 23.404], [5.386, 1.644, 19.896], [3.974, 2.625, 15.348], [0.473, 0.096, 18.811], [5.366, 6.371, 18.126], [9.192, 3.187, 21.825], [1.54, 4.913, 18.349], [4.358, 10.246, 19.762], [7.782, 4.938, 22.308], [6.642, 8.233, 18.406], [9.195, 10.186, 21.825], [1.096, 4.938, 23.83], [7.853, 6.476, 18.209], [9.22, 9.95, 19.56], [1.095, 1.437, 23.836], [6.352, 8.439, 23.834], [6.669, 10.187, 22.017], [5.195, 3.188, 23.407], [6.062, 10.243, 18.653], [1.085, 8.619, 16.675], [6.671, 6.689, 22.022], [5.203, 10.186, 23.407], [1.419, 10.188, 22.02], [3.945, 10.185, 21.826], [10.498, 8.253, 19.64], [9.195, 6.689, 21.822], [2.803, 1.503, 20.126], [2.538, 8.439, 22.309], [2.532, 1.438, 22.31], [2.837, 8.557, 20.238], [2.779, 4.871, 20.097], [1.422, 6.69, 22.015], [10.388, 6.048, 17.729], [10.446, 3.187, 23.409], [8.358, 9.549, 17.817], [7.787, 8.438, 22.31], [1.102, 8.436, 23.832], [5.381, 4.915, 20.108], [2.304, 2.074, 14.487], [5.358, 4.83, 15.459], [6.627, 4.99, 18.73], [0.072, 4.984, 19.968], [4.115, 3.997, 16.546], [8.624, 7.914, 15.607], [0.458, 5.115, 13.78], [9.958, 7.209, 11.728], [3.096, 8.005, 14.983], [2.669, 2.259, 11.368], [9.377, 5.14, 14.915], [8.726, 0.217, 14.435], [9.623, 6.522, 16.02], [5.102, 7.202, 14.898], [5.606, 3.43, 13.696], [6.106, 8.512, 16.535], [2.431, 6.811, 18.481], [2.69, 5.044, 16.581], [6.921, 1.09, 16.436], [1.321, 3.576, 14.254], [5.277, 5.61, 12.807], [0.744, 6.699, 15.052], [0.912, 2.581, 11.349]]}, "structure_after_r2SCAN": {"cell_angstrom": [10.5, 10.5, 29.0], "elements": "Si O Si O O O O O O Si O O Si O O O Si O O O Si O O O Si O O O O O Si O Si Si Si Si Si Si O O O O O Si Si O O O Si O O Si O Si Si O O Si O Si O O O O Si O O O O O Si O O Hf O O O O O O O O Hf Hf O Hf O O Hf O O O O O O O O O Hf Hf Hf Hf Hf Hf Hf O Hf O O O O O Hf Hf Hf Hf O O O Hf O O O Hf O O O Hf O O O O O Hf Hf O O O O Hf O Hf O O Ti O Ti O Ti O Ti O O Ti O O Ti Pr Pr O O O O O O O O", "tags": "00101001100001000111111100000101000011100011011011010110011001000110111021122122111211212121211222121211122111121121221122221122221212211212122111111111111111111111111", "positions_angstrom": [[4.132, 8.754, 5.866], [2.688, 8.373, 5.164], [0.942, 9.71, 12.785], [7.721, 10.191, 6.227], [10.014, 10.203, 12.164], [3.812, 10.216, 6.474], [1.936, 1.716, 5.984], [3.449, 3.304, 10.065], [7.627, 8.067, 12.39], [5.612, 3.394, 6.578], [0.353, 2.418, 8.074], [10.269, 0.332, 6.58], [8.254, 7.881, 8.401], [9.114, 2.98, 10.207], [8.756, 3.938, 7.836], [3.432, 5.638, 8.284], [9.342, 2.672, 8.667], [4.888, 9.656, 9.189], [5.222, 8.991, 11.671], [8.967, 2.056, 12.661], [4.827, 8.356, 10.222], [5.775, 4.122, 10.736], [1.634, 1.234, 16.047], [1.392, 6.459, 9.999], [0.407, 1.832, 6.536], [3.043, 1.366, 8.253], [9.001, 9.326, 8.384], [4.945, 4.82, 6.154], [0.233, 7.231, 5.485], [1.545, 8.552, 11.793], [9.237, 6.753, 5.924], [3.36, 7.874, 9.848], [8.638, 3.799, 6.209], [2.546, 6.866, 8.909], [3.883, 5.871, 6.729], [1.753, 7.31, 6.011], [1.066, 6.996, 11.521], [8.771, 0.461, 12.887], [5.299, 1.58, 9.821], [9.83, 2.774, 5.708], [2.514, 5.866, 5.834], [5.71, 3.415, 8.182], [3.05, 0.509, 10.65], [1.409, 7.99, 15.2], [7.04, 8.724, 6.008], [9.924, 4.411, 12.324], [0.66, 8.99, 14.192], [8.46, 1.379, 8.189], [5.025, 3.175, 9.638], [3.483, 2.571, 12.801], [4.424, 7.41, 6.754], [8.402, 7.05, 11.414], [5.634, 8.903, 5.204], [5.998, 5.654, 11.296], [9.846, 2.971, 11.646], [9.16, 6.843, 7.547], [8.917, 5.226, 5.496], [4.071, 0.576, 9.406], [8.112, 7.49, 9.902], [3.354, 1.25, 6.685], [6.888, 8.104, 7.529], [1.582, 5.953, 12.644], [7.098, 3.296, 5.912], [4.581, 2.198, 6.173], [8.854, 0.055, 7.339], [7.319, 0.138, 12.163], [6.152, 9.212, 14.122], [1.863, 7.658, 7.631], [7.606, 5.648, 11.557], [5.586, 6.875, 10.284], [6.557, 9.264, 12.568], [8.114, 7.74, 5.261], [8.99, 1.2, 23.762], [1.647, 1.21, 18.05], [7.836, 4.729, 20.189], [6.181, 1.198, 23.812], [8.99, 4.702, 23.76], [7.831, 8.12, 20.138], [1.251, 2.949, 22.0], [3.746, 8.199, 23.763], [0.262, 2.727, 18.454], [2.832, 2.911, 18.071], [1.469, 8.497, 18.547], [10.285, 9.947, 23.389], [1.84, 0.542, 13.144], [3.994, 2.968, 19.743], [3.741, 1.205, 23.758], [5.062, 8.087, 19.847], [7.618, 1.2, 22.289], [8.196, 1.156, 19.824], [3.782, 6.448, 21.803], [2.902, 10.004, 18.168], [8.996, 8.201, 23.763], [7.769, 3.246, 18.257], [5.317, 3.256, 17.952], [3.738, 4.702, 23.764], [6.18, 4.698, 23.813], [3.776, 2.956, 21.803], [6.606, 1.45, 18.265], [5.035, 6.449, 23.389], [7.521, 9.568, 15.761], [2.369, 4.7, 22.287], [9.191, 3.102, 19.656], [9.196, 6.346, 19.595], [3.881, 6.443, 19.697], [6.501, 2.95, 22.0], [10.288, 6.449, 23.384], [5.229, 1.421, 19.882], [3.876, 2.496, 15.28], [0.317, -0.128, 18.798], [5.2, 6.157, 18.124], [9.027, 2.948, 21.806], [1.371, 4.674, 18.342], [4.187, 10.024, 19.741], [7.618, 4.7, 22.289], [6.479, 8.019, 18.39], [9.03, 9.948, 21.805], [0.931, 4.7, 23.81], [7.68, 6.248, 18.204], [9.074, 9.719, 19.552], [0.93, 1.198, 23.816], [6.187, 8.201, 23.814], [6.504, 9.948, 21.997], [5.03, 2.95, 23.387], [5.883, 10.022, 18.633], [0.909, 8.386, 16.681], [6.506, 6.451, 22.002], [5.038, 9.948, 23.387], [1.254, 9.95, 22.001], [3.78, 9.946, 21.806], [10.331, 8.02, 19.629], [9.03, 6.451, 21.803], [2.644, 1.269, 20.106], [2.373, 8.2, 22.289], [2.367, 1.2, 22.29], [2.673, 8.327, 20.222], [2.615, 4.627, 20.077], [1.257, 6.451, 21.995], [10.23, 5.826, 17.723], [10.281, 2.948, 23.389], [8.215, 9.333, 17.816], [7.622, 8.2, 22.29], [0.937, 8.198, 23.812], [5.221, 4.679, 20.091], [2.199, 1.881, 14.458], [5.158, 4.779, 15.442], [6.471, 4.763, 18.716], [-0.102, 4.755, 19.959], [3.968, 3.833, 16.516], [8.513, 7.713, 15.582], [0.394, 4.94, 13.767], [9.948, 7.044, 11.721], [2.976, 7.901, 14.999], [2.602, 2.173, 11.275], [9.306, 4.964, 14.905], [8.64, 0.056, 14.424], [9.548, 6.346, 15.996], [4.997, 7.114, 14.824], [5.396, 3.443, 13.6], [6.018, 8.312, 16.502], [2.27, 6.576, 18.477], [2.481, 4.788, 16.566], [6.799, 0.86, 16.451], [1.213, 3.377, 14.225], [5.282, 5.664, 12.751], [0.668, 6.519, 15.012], [0.83, 2.432, 11.33]]}, "notes_on_the_results": {"known_limit": "Where our DFT code holds a lanthanide's 4f shell in the core, it uses pslibrary's PAW files with an added f projector. That projector was set by agreement with VASP, so a repeat in VASP isn't wholly independent. "}, "run_times": ["melt and quench of 2 cells with the learned potential PET-MAD, 64 runs (167 atoms): 2,218 to 6,392 s each on 4 vCPUs (AMD EPYC, Intel Xeon).", "r²SCAN relaxation in our DFT code, 128 runs (167 atoms): 130 to 1,013 s each on 16 vCPUs (AMD EPYC, Intel Xeon).", "HSE06 single point in our DFT code, 4 runs (167 atoms): 500 to 757 s each on 16 vCPUs (AMD EPYC)."]}